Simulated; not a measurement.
{"material": "LaSi₂ on GaAs(110)", "family": "semiconductors under one contact", "design": {"semiconductor": "GaAs", "face": "(110)", "contact": "LaSi2"}, "name": "LaSi₂ on GaAs(110)", "semiconductor": "GaAs", "semiconductor_face": "(110)", "contact": "LaSi2", "contact_structure": "ThSi₂ type", "contact_space_group": "I4_1/amd", "spin": "none, so any magnetic order is left out", "terminating_element": null, "segregated_element": null, "method": "Periodic cells of alternating semiconductor and contact, each with two interfaces and its own orientation of the contact, which takes the strain. The learned potential PET-MAD chose each cell's endings and arrangement. Our DFT code then relaxed all but the semiconductor's middle in r²SCAN (PAW, 480 eV). A barrier joins r²SCAN's Fermi level to the bulk's HSE06 band edges through the electrostatic potential in that middle, with spin–orbit coupling in the valence edge. It and the interface energy are means of the cell's two interfaces. The interface energy is against the bulk semiconductor and the strained contact, whose strain energy is the learned potential's, at the chemical potentials given, which are in the middle of any range that is left free, and against the pure element for any added atoms. That with no reservoir has each cell at the potentials that favour it least, of those that the two crystals allow. A relaxation has settled once its forces are under 0.12 eV/Å and the next step promises under 0.03 eV, or once they are under 0.35 eV/Å and two steps have gained under 0.03 eV.", "check_against_measurements": {"summary": "The calculated electron barriers were compared with 84 published values, for cleanly laid metals and a few silicides on 16 semiconductors, and their difference between two semiconductors under one contact was 0.42 eV off (root mean square), or 0.38 eV without two partly finished cases. Diamond, SiC, GaN and ZnO were then set aside, as their barriers had been 0.6 to 1.2 eV off in separate checks of changing the contact, and on the other eleven it was 0.30 eV off, against 0.58 eV for predicting none, with barriers that were 0.16 eV too low on average, and nearly 0.4 eV on ZnS, ZnTe and CdTe. The difference between two contacts on one III–V crystal was worse than predicting none, and so was that between two nitrides or other such compounds on Si or Ge. On Ge, counting a later comparison, six of the seven contacts that were calculated under 0.35 eV measure 0.49 to 0.60. The ordered alloys, InAs, GaSb, AlSb, AlP, BP, BAs, BeTe, CdSe, the polar faces of CdS, compound contacts on any of these but Si and Ge, hole barriers, interface energies and the effect of changing the face are unchecked.", "properties": {"electron barrier": {"bar": "missed, with an error in a change of 0.42 eV, against a bar of 0.40 and 1.50 for predicting no change, once two partly finished cases are counted", "least_change_taken_as_resolved": "0.45 eV"}}, "failed": {"a barrier's change between two contacts on one III–V crystal": "an error in a change of 0.22 eV, against a bar of 0.40 and 0.17 for predicting no change", "a barrier's change between two nitrides or other such compounds on Si or Ge": "an error in a change of 0.36 eV, against a bar of 0.40 and 0.26 for predicting no change"}}, "notes": ["arsenic's chemical potential is against its layers as r²SCAN relaxed them, which lie much further apart than in grey arsenic", "every interface is clean and at 0 K; the search lets the outer 3 to 4 Å of each crystal mix, which for a reactive metal can take up most or all of the contact, as that may be only 11 Å thick", "the search is short and can miss the lowest arrangement, and the barriers have no image lowering or band bending", "the k-mesh is shifted to leave out the zone's centre, so states at a band's very edge aren't sampled; a negative barrier means that the Fermi level lies in the band, and its size is rough", "VASP supplied the band edges' small steps from the k-mesh to the true extrema, and the spin–orbit shift"], "caution": "Some of these results are doubtful; see the notes after them.", "electron_barrier_eV": 0.31, "hole_barrier_eV": 0.91, "hse06_band_gap_eV": 1.23, "interface_energy_J_per_m2": 0.1, "interface_energy_with_no_reservoir_J_per_m2": 0.81, "values_are": "means over the cells", "cells_without_a_result": 0, "barrier_standard_error_eV": 0.14, "barrier_standard_error_is": "from the 0.14 eV by which such a contact's cells usually scatter", "chemical_potentials_against_the_elements_eV": {"Ga": -0.45, "As": -0.45, "La": -1.06, "Si": -0.53}, "cells": [{"contact_face": "(001)", "contact_strains_percent": [2.4, -3.4], "area_angstrom2": 113.7, "formula": "As62Ga61La33Si48", "electron_barrier_eV": 0.31, "hole_barrier_eV": 0.91, "interface_energy_J_per_m2": 0.1, "rough_electron_barriers_at_the_semiconductors_upper_and_lower_faces_from_the_field_in_its_middle_eV": [0.38, 0.25], "depth_of_the_deepest_atom_whose_bonding_differs_from_the_bulks_angstrom": 4.0, "k_mesh": [4, 2, 1], "largest_force_eV_per_angstrom": 0.087, "relaxation_settled": true, "thickest_mixed_layer_angstrom": 2.6, "contact_atoms": 81, "contact_atoms_over_3.6_angstrom_from_the_semiconductors": 59, "structure_from_the_learned_potential": {"lattice_angstrom": [[-8.019, 5.671, 0.0], [-4.01, -11.341, 0.0], [1.657, -2.768, 41.484]], "species": ["Si", "Si", "Si", "Si", "Si", "Si", "Si", "Si", "Si", "Si", "Si", "Si", "La", "La", "La", "La", "La", "La", "As", "As", "Ga", "Ga", "Ga", "As", "Ga", "As", "Ga", "As", "La", "La", "As", "As", "Ga", "As", "As", "Ga", "Ga", "As", "Ga", "Ga", "Ga", "Ga", "As", "Ga", "Ga", "As", "As", "As", "As", "Ga", "As", "Ga", "As", "Ga", "As", "Ga", "As", "Ga", "As", "Ga", "As", "Ga", "As", "Ga", "As", "Ga", "As", "Ga", "As", "Ga", "As", "Ga", "As", "Ga", "As", "Ga", "As", "Ga", "As", "Ga", "As", "Ga", "As", "Ga", "As", "Ga", "As", "Ga", "As", "Ga", "As", "Ga", "As", "Ga", "As", "Ga", "As", "Ga", "As", "Ga", "As", "Ga", "As", "Ga", "As", "Ga", "As", "Ga", "As", "Ga", "As", "Ga", "As", "Ga", "As", "Ga", "As", "Ga", "As", "As", "As", "As", "As", "As", "Ga", "Ga", "Ga", "Ga", "Ga", "Ga", "Ga", "Ga", "As", "As", "Ga", "As", "As", "As", "La", "Ga", "Ga", "Ga", "As", "As", "La", "La", "La", "La", "La", "La", "Si", "Si", "Si", "Si", "Si", "Si", "Si", "Si", "Si", "Si", "Si", "Si", "La", "La", "La", "La", "La", "La", "Si", "Si", "Si", "Si", "Si", "Si", "Si", "Si", "Si", "Si", "Si", "Si", "La", "La", "La", "La", "La", "La", "Si", "Si", "Si", "Si", "Si", "Si", "Si", "Si", "Si", "Si", "Si", "Si", "La", "La", "La", "La", "La", "La"], "cartesian_positions_angstrom": [[-8.244, -2.155, -16.936], [-2.126, -4.107, -16.921], [-6.031, 3.387, -16.881], [-4.086, -0.318, -16.875], [-6.16, -6.035, -16.841], [-4.202, -9.786, -16.779], [-7.188, -4.065, -15.881], [-11.13, -6.04, -15.801], [-9.16, -0.332, -15.687], [-3.088, -2.202, -15.68], [-5.061, 1.562, -15.64], [-5.174, -7.908, -15.553], [-6.157, -1.236, -14.711], [-8.112, 2.443, -14.695], [-4.105, -5.026, -14.657], [-10.172, -3.172, -14.605], [-8.144, -6.923, -14.488], [-2.151, 0.541, -14.474], [-7.07, -4.102, -13.524], [-7.122, 5.186, -13.399], [-4.877, -7.831, -13.038], [-2.285, -3.861, -12.43], [-7.199, 0.499, -12.255], [-2.831, -6.566, -12.206], [-4.776, -3.2, -12.163], [-4.676, -0.725, -12.212], [-3.86, -9.872, -11.812], [-7.03, -8.017, -11.788], [-8.122, -2.554, -11.126], [-7.985, 3.721, -10.879], [-2.058, 1.578, -10.254], [-10.035, -4.68, -10.174], [-7.758, -6.012, -10.24], [-5.82, -4.338, -10.104], [-5.967, 1.761, -10.025], [-3.789, -5.812, -10.033], [-4.098, 0.16, -10.02], [-1.997, -4.101, -9.875], [-7.956, 0.252, -9.893], [-10.057, -3.054, -8.143], [-5.959, -2.88, -8.049], [-6.017, -8.543, -8.039], [-8.029, -1.498, -8.086], [-6.094, 2.979, -7.901], [-2.003, -2.684, -7.878], [-4.047, -1.341, -8.059], [-3.964, -7.19, -8.037], [-7.989, -7.083, -8.021], [-8.085, 4.436, -8.047], [-4.01, 0.0, -6.015], [-6.015, -4.253, -6.015], [-8.019, -5.671, -6.015], [-6.015, 1.418, -6.015], [-4.01, -11.341, -6.015], [-2.005, -4.253, -6.015], [-4.01, -5.671, -6.015], [-2.005, 1.418, -6.015], [-8.019, 0.0, -6.015], [-10.024, -4.253, -6.015], [-6.015, -8.506, -4.01], [-4.01, -1.418, -4.01], [-6.015, -2.835, -4.01], [-8.019, -7.088, -4.01], [-10.024, -2.835, -4.01], [-8.019, 4.253, -4.01], [-2.005, -2.835, -4.01], [-4.01, -7.088, -4.01], [-6.015, 2.835, -4.01], [-8.019, -1.418, -4.01], [-4.01, -5.671, -2.005], [-2.005, 1.418, -2.005], [-4.01, 0.0, -2.005], [-6.015, -4.253, -2.005], [-8.019, 0.0, -2.005], [-10.024, -4.253, -2.005], [0.0, 0.0, -2.005], [-2.005, -4.253, -2.005], [-8.019, -5.671, -2.005], [-6.015, 1.418, -2.005], [-2.005, -2.835, 0.0], [-4.01, -7.088, 0.0], [-6.015, -8.506, 0.0], [-4.01, -1.418, 0.0], [-6.015, 2.835, 0.0], [-8.019, -1.418, 0.0], [-10.024, -2.835, 0.0], [-8.019, 4.253, 0.0], [-6.015, -2.835, 0.0], [-8.019, -7.088, 0.0], [0.0, 0.0, 2.005], [-2.005, -4.253, 2.005], [-4.01, -5.671, 2.005], [-6.015, -9.924, 2.005], [-8.019, -5.671, 2.005], [-6.015, 1.418, 2.005], [-8.019, 0.0, 2.005], [-10.024, -4.253, 2.005], [-4.01, 0.0, 2.005], [-6.015, -4.253, 2.005], [-10.024, -2.835, 4.01], [-8.019, 4.253, 4.01], [-2.005, -2.835, 4.01], [-4.01, -7.088, 4.01], [-6.015, -2.835, 4.01], [-8.019, -7.088, 4.01], [-6.015, 2.835, 4.01], [-8.019, -1.418, 4.01], [-6.015, -8.506, 4.01], [-4.01, -1.418, 4.01], [-8.019, 0.0, 6.015], [-10.024, -4.253, 6.015], [0.0, 0.0, 6.015], [-2.005, -4.253, 6.015], [-4.01, 0.0, 6.015], [-6.015, -4.253, 6.015], [-8.019, -5.671, 6.015], [-6.015, 1.418, 6.015], [-4.01, -5.671, 6.015], [-2.005, 1.418, 6.015], [-8.116, -7.093, 7.929], [-3.935, -1.464, 8.019], [-7.995, -1.377, 8.005], [-8.066, 4.289, 8.128], [-4.004, -7.067, 8.085], [-6.051, -8.418, 7.92], [-5.985, -2.762, 7.948], [-6.142, 2.807, 8.017], [-9.96, -2.814, 8.035], [-1.945, -2.972, 8.14], [-7.853, -5.633, 9.853], [-4.031, 0.066, 9.908], [-4.003, -5.563, 10.033], [-2.2, 1.666, 10.009], [-5.998, -4.055, 10.011], [-8.098, -0.276, 10.198], [-6.138, 1.314, 10.112], [-9.532, -3.801, 10.392], [-1.926, -4.276, 10.391], [-7.751, 5.769, 10.734], [-7.413, -7.778, 11.028], [-7.534, -2.574, 11.469], [-5.853, 3.115, 11.828], [-3.348, -1.269, 11.999], [-5.194, -6.941, 12.076], [-4.402, -4.008, 12.988], [-6.313, -0.2, 13.034], [-10.466, -2.168, 13.058], [-8.369, -5.906, 13.121], [-8.708, 3.327, 13.157], [-2.445, 1.627, 13.196], [-11.539, -5.052, 13.972], [-7.417, -3.055, 14.018], [-9.472, 0.595, 14.186], [-5.55, 2.51, 14.247], [-3.469, -1.159, 14.381], [-5.382, -6.819, 14.438], [-9.564, -4.054, 15.263], [-5.503, -2.171, 15.287], [-7.53, -7.837, 15.355], [-1.361, -0.268, 15.347], [-7.522, 1.552, 15.364], [-3.364, -5.899, 15.376], [-4.434, -8.798, 16.541], [-6.483, 4.456, 16.504], [-4.486, 0.694, 16.572], [-2.446, -3.117, 16.55], [-8.448, -1.26, 16.496], [-6.515, -4.942, 16.514], [-1.46, -0.272, 17.701], [-7.468, 1.615, 17.711], [-5.464, -2.154, 17.664], [-3.478, -5.96, 17.716], [-9.491, -4.058, 17.646], [-7.481, -7.811, 17.71], [-2.456, 1.633, 18.834], [-8.469, 3.514, 18.832], [-6.48, -0.285, 18.829], [-4.479, -4.049, 18.819], [-10.467, -2.174, 18.832], [-8.507, -5.935, 18.828], [-3.464, -1.216, 19.97], [-9.482, 0.677, 19.979], [-7.488, -3.106, 19.955], [-5.477, -6.881, 19.983], [-11.487, -4.992, 19.996], [-5.484, 2.571, 19.997], [-2.457, 1.612, 21.182], [-8.469, 3.526, 21.179], [-6.472, -0.273, 21.173], [-4.467, -4.036, 21.17], [-10.502, -2.163, 21.18], [-8.52, -5.924, 21.181], [-4.464, 0.68, 22.247], [-2.448, -3.082, 22.241], [-8.482, -1.228, 22.217], [-6.49, -5.0, 22.211], [-4.49, -8.772, 22.278], [-6.492, 4.458, 22.307], [-7.52, -7.831, 23.438], [-1.436, -0.27, 23.496], [-7.484, 1.624, 23.451], [-5.457, -2.148, 23.435], [-3.448, -5.918, 23.433], [-9.542, -4.056, 23.484]]}, "structure_relaxed_in_r2scan": {"lattice_angstrom": [[-8.019, 5.671, 0.0], [-4.01, -11.341, 0.0], [1.672, -2.73, 41.463]], "species": ["Si", "Si", "Si", "Si", "Si", "Si", "Si", "Si", "Si", "Si", "Si", "Si", "La", "La", "La", "La", "La", "La", "As", "As", "Ga", "Ga", "Ga", "As", "Ga", "As", "Ga", "As", "La", "La", "As", "As", "Ga", "As", "As", "Ga", "Ga", "As", "Ga", "Ga", "Ga", "Ga", "As", "Ga", "Ga", "As", "As", "As", "As", "Ga", "As", "Ga", "As", "Ga", "As", "Ga", "As", "Ga", "As", "Ga", "As", "Ga", "As", "Ga", "As", "Ga", "As", "Ga", "As", "Ga", "As", "Ga", "As", "Ga", "As", "Ga", "As", "Ga", "As", "Ga", "As", "Ga", "As", "Ga", "As", "Ga", "As", "Ga", "As", "Ga", "As", "Ga", "As", "Ga", "As", "Ga", "As", "Ga", "As", "Ga", "As", "Ga", "As", "Ga", "As", "Ga", "As", "Ga", "As", "Ga", "As", "Ga", "As", "Ga", "As", "Ga", "As", "Ga", "As", "As", "As", "As", "As", "As", "Ga", "Ga", "Ga", "Ga", "Ga", "Ga", "Ga", "Ga", "As", "As", "Ga", "As", "As", "As", "La", "Ga", "Ga", "Ga", "As", "As", "La", "La", "La", "La", "La", "La", "Si", "Si", "Si", "Si", "Si", "Si", "Si", "Si", "Si", "Si", "Si", "Si", "La", "La", "La", "La", "La", "La", "Si", "Si", "Si", "Si", "Si", "Si", "Si", "Si", "Si", "Si", "Si", "Si", "La", "La", "La", "La", "La", "La", "Si", "Si", "Si", "Si", "Si", "Si", "Si", "Si", "Si", "Si", "Si", "Si", "La", "La", "La", "La", "La", "La"], "cartesian_positions_angstrom": [[-8.267, -2.172, -16.926], [-2.15, -4.148, -16.911], [-6.044, 3.341, -16.936], [-4.113, -0.375, -16.894], [-6.144, -6.097, -16.832], [-4.174, -9.84, -16.779], [-7.199, -4.104, -15.894], [-11.106, -6.12, -15.861], [-9.172, -0.351, -15.656], [-3.133, -2.252, -15.682], [-5.108, 1.516, -15.687], [-5.203, -7.989, -15.517], [-6.139, -1.301, -14.739], [-8.13, 2.453, -14.736], [-4.125, -5.088, -14.665], [-10.172, -3.23, -14.614], [-8.19, -6.965, -14.56], [-2.181, 0.48, -14.464], [-7.083, -4.137, -13.54], [-7.168, 5.22, -13.462], [-4.863, -7.89, -12.96], [-2.204, -3.865, -12.439], [-7.298, 0.431, -12.324], [-2.774, -6.587, -12.228], [-4.721, -3.198, -12.186], [-4.632, -0.744, -12.223], [-3.98, -10.006, -11.764], [-7.069, -7.917, -11.717], [-8.07, -2.546, -11.131], [-7.973, 3.744, -10.928], [-2.174, 1.647, -10.218], [-10.014, -4.635, -10.176], [-7.758, -5.961, -10.181], [-5.785, -4.326, -10.11], [-5.993, 1.774, -10.006], [-3.745, -5.811, -10.047], [-4.157, 0.164, -10.028], [-1.988, -4.086, -9.861], [-7.952, 0.268, -9.897], [-10.037, -3.056, -8.157], [-5.94, -2.88, -8.056], [-6.027, -8.522, -8.027], [-8.017, -1.487, -8.083], [-6.094, 2.983, -7.898], [-1.991, -2.675, -7.88], [-4.038, -1.334, -8.053], [-3.955, -7.183, -8.031], [-7.991, -7.071, -7.985], [-8.072, 4.442, -8.052], [-4.01, 0.0, -6.015], [-6.015, -4.253, -6.015], [-8.019, -5.671, -6.015], [-6.015, 1.418, -6.015], [-4.01, -11.341, -6.015], [-2.005, -4.253, -6.015], [-4.01, -5.671, -6.015], [-2.005, 1.418, -6.015], [-8.019, 0.0, -6.015], [-10.024, -4.253, -6.015], [-6.015, -8.506, -4.01], [-4.01, -1.418, -4.01], [-6.015, -2.835, -4.01], [-8.019, -7.088, -4.01], [-10.024, -2.835, -4.01], [-8.019, 4.253, -4.01], [-2.005, -2.835, -4.01], [-4.01, -7.088, -4.01], [-6.015, 2.835, -4.01], [-8.019, -1.418, -4.01], [-4.01, -5.671, -2.005], [-2.005, 1.418, -2.005], [-4.01, 0.0, -2.005], [-6.015, -4.253, -2.005], [-8.019, 0.0, -2.005], [-10.024, -4.253, -2.005], [0.0, 0.0, -2.005], [-2.005, -4.253, -2.005], [-8.019, -5.671, -2.005], [-6.015, 1.418, -2.005], [-2.005, -2.835, 0.0], [-4.01, -7.088, 0.0], [-6.015, -8.506, 0.0], [-4.01, -1.418, 0.0], [-6.015, 2.835, 0.0], [-8.019, -1.418, 0.0], [-10.024, -2.835, 0.0], [-8.019, 4.253, 0.0], [-6.015, -2.835, 0.0], [-8.019, -7.088, 0.0], [0.0, 0.0, 2.005], [-2.005, -4.253, 2.005], [-4.01, -5.671, 2.005], [-6.015, -9.924, 2.005], [-8.019, -5.671, 2.005], [-6.015, 1.418, 2.005], [-8.019, 0.0, 2.005], [-10.024, -4.253, 2.005], [-4.01, 0.0, 2.005], [-6.015, -4.253, 2.005], [-10.024, -2.835, 4.01], [-8.019, 4.253, 4.01], [-2.005, -2.835, 4.01], [-4.01, -7.088, 4.01], [-6.015, -2.835, 4.01], [-8.019, -7.088, 4.01], [-6.015, 2.835, 4.01], [-8.019, -1.418, 4.01], [-6.015, -8.506, 4.01], [-4.01, -1.418, 4.01], [-8.019, 0.0, 6.015], [-10.024, -4.253, 6.015], [0.0, 0.0, 6.015], [-2.005, -4.253, 6.015], [-4.01, 0.0, 6.015], [-6.015, -4.253, 6.015], [-8.019, -5.671, 6.015], [-6.015, 1.418, 6.015], [-4.01, -5.671, 6.015], [-2.005, 1.418, 6.015], [-8.102, -7.095, 7.912], [-3.927, -1.463, 8.011], [-7.99, -1.382, 7.99], [-8.056, 4.306, 8.122], [-3.988, -7.075, 8.058], [-6.04, -8.428, 7.937], [-5.979, -2.767, 7.958], [-6.133, 2.822, 8.024], [-9.951, -2.828, 8.052], [-1.931, -2.96, 8.147], [-7.854, -5.636, 9.856], [-4.034, 0.067, 9.914], [-3.975, -5.579, 10.023], [-2.208, 1.659, 10.019], [-5.986, -4.075, 10.003], [-8.097, -0.269, 10.182], [-6.121, 1.304, 10.085], [-9.551, -3.828, 10.364], [-1.906, -4.254, 10.369], [-7.774, 5.738, 10.822], [-7.427, -7.759, 11.027], [-7.55, -2.59, 11.472], [-5.824, 3.053, 11.853], [-3.388, -1.276, 12.017], [-5.186, -6.962, 12.068], [-4.482, -4.023, 12.988], [-6.351, -0.198, 13.062], [-10.479, -2.188, 13.089], [-8.416, -5.892, 13.146], [-8.694, 3.331, 13.146], [-2.44, 1.61, 13.204], [-11.519, -5.069, 13.956], [-7.461, -3.072, 13.991], [-9.514, 0.628, 14.211], [-5.528, 2.492, 14.301], [-3.49, -1.173, 14.405], [-5.407, -6.852, 14.44], [-9.551, -4.062, 15.262], [-5.543, -2.189, 15.255], [-7.518, -7.844, 15.347], [-1.347, -0.266, 15.313], [-7.533, 1.566, 15.352], [-3.406, -5.911, 15.361], [-4.423, -8.801, 16.544], [-6.491, 4.449, 16.517], [-4.487, 0.676, 16.582], [-2.467, -3.124, 16.555], [-8.478, -1.253, 16.5], [-6.515, -4.966, 16.509], [-1.458, -0.272, 17.67], [-7.482, 1.606, 17.692], [-5.483, -2.164, 17.619], [-3.489, -5.967, 17.694], [-9.495, -4.056, 17.65], [-7.484, -7.816, 17.683], [-2.454, 1.629, 18.828], [-8.485, 3.514, 18.829], [-6.488, -0.296, 18.823], [-4.489, -4.06, 18.814], [-10.469, -2.185, 18.846], [-8.513, -5.935, 18.832], [-3.454, -1.226, 19.946], [-9.491, 0.664, 19.948], [-7.498, -3.114, 19.945], [-5.486, -6.887, 19.97], [-11.487, -5.007, 19.996], [-5.479, 2.567, 19.976], [-2.448, 1.599, 21.157], [-8.458, 3.506, 21.159], [-6.47, -0.278, 21.148], [-4.475, -4.037, 21.144], [-10.499, -2.171, 21.176], [-8.518, -5.938, 21.162], [-4.451, 0.666, 22.192], [-2.442, -3.099, 22.208], [-8.486, -1.222, 22.202], [-6.497, -5.008, 22.201], [-4.486, -8.773, 22.264], [-6.481, 4.447, 22.291], [-7.5, -7.846, 23.398], [-1.436, -0.285, 23.453], [-7.474, 1.616, 23.414], [-5.474, -2.155, 23.396], [-3.46, -5.922, 23.397], [-9.522, -4.065, 23.469]]}}], "notes_on_the_results": {"notes": ["in its cell the two crystals have mixed, so the interface isn't abrupt: the barrier there is that of the mixed layer found, and not of the contact's own crystal and face, and the interface energy includes the heat of that reaction, as far as this thin cell and short search let it go", "the search could add or remove atoms at the chemical potentials given, as if from a reservoir, and the interface energy includes what that gained; had the two crystals been their only source, with pure elements left over, the same cells would give 0.81 J/m², or less if those elements reacted in turn", "the calculated gap is 0.2 to 0.4 eV narrower than the measured one"]}, "run_times": ["structure search with the learned potential PET-MAD (204 atoms): 1,039 s on 16 vCPUs (AMD EPYC).", "r²SCAN relaxation in our DFT code (204 atoms): 493 s on 60 vCPUs (AMD EPYC).", "r²SCAN single point in our DFT code (204 atoms): 471 s on 60 vCPUs (AMD EPYC)."]}